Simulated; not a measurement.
{"formula": "Bi3O5", "space_group": "P-1", "property": "surface energy and band edges", "of": {"face": "(0 0 1)", "terminations": ["half a plane of O, with Bi at 0.54 Å beneath it as cut", "half a plane of O, with Bi at 0.92 Å beneath it as cut"]}, "method": {"name": "r²SCAN on a slab", "program": "dft"}, "notes": ["The cut leaves half of one plane on each side, and a face that ends in a whole plane can have very different values.", "The cut breaks 8.4 Bi–O (2.05 to 2.32 Å) bonds per nm², besides 7.0 Bi–O (2.73 to 3.00 Å) contacts, for the two new faces together.", "The slab's two sides differ, so its energy and stress are their means, and any pair of numbers is in the order of the terminations.", "The slab is bare and stoichiometric. A learned potential (PET-OMat) chose its cut.", "The values leave out spin–orbit coupling.", "The remaining notes are on the crystal's structure and ground state.", "The gap in r²SCAN is typically 20 to 30% too narrow, by our tests."], "caution": "Some of these results are doubtful; see the notes after them.", "structure": {"cell": {"a": 5.748, "b": 6.689, "c": 8.087, "alpha": 69.87, "beta": 89.49, "gamma": 67.78}, "sites": [["Bi", "1a", 0, 0, 0], ["Bi", "1b", 0, 0, 0.5], ["Bi", "2i", 0.2915, 0.4031, 0.1604], ["Bi", "2i", 0.3288, 0.3581, 0.6457], ["O", "2i", 0.0712, 0.3017, 0.9735], ["O", "2i", 0.096, 0.3402, 0.3839], ["O", "2i", 0.1451, -0.0024, 0.768], ["O", "2i", 0.3573, 0.7228, 0.1444], ["O", "2i", 0.3922, 0.6845, 0.5502]], "relaxed_in": "r²SCAN", "starting_structure": "a calculated one from the Alexandria database", "slab": {"atoms": 96, "thickness_A": 22.6, "surface_cell": {"a": 5.75, "b": 12.4, "gamma": 93.2}}}, "values": {"mean_surface_energy_J_per_m2": null, "ionisation_energy_eV": null, "electron_affinity_eV": null}, "ground_state": {"method": "r²SCAN", "program": "dft", "energy_above_hull_meV_per_atom": 64, "magnetic_order": "none"}, "notes_on_the_results": {"notes": ["As cut, the slab has an electric field inside, from a polar cut or from charge that passes between its sides, and it wasn't relaxed. Another termination of this face needn't have one. Such a field tilts a slab's levels, and makes its energy depend on its thickness. So its figures are unreliable, and none is given as a value."], "on_the_method": {"known_error": "None applies, since it gives no value."}}, "run_times": {"this_property": ["The learned potential PET-OMat, first guess at the structure, which DFT may not use (16 atoms): 9 s on 4 vCPUs (AMD EPYC).", "The learned potential PET-OMat, screening and relaxations of candidate slabs, 3 runs (at most 128 atoms): from 2.2 min (1 face) to 9.1 min (18 faces) on 16 vCPUs, summing to 17 min.", "r²SCAN single point, 24 runs: from 12 s (32 atoms, 36 k-points) to 15 min (160 atoms, 35 k-points, cell with vacuum) on 16 vCPUs (AMD EPYC), summing to 53 min.", "r²SCAN single point, 4 runs: from 13 s (16 atoms, 54 k-points) to 25 s (32 atoms, 6 k-points, cell with vacuum) on 4 vCPUs (AMD EPYC), summing to 68 s.", "r²SCAN relaxation in a fixed cell, 9 runs (cell with vacuum): from 20 s (32 atoms, 6 k-points, 9 steps) to 8.8 min (80 atoms, 30 k-points, 13 steps) on 16 vCPUs (AMD EPYC), summing to 23 min.", "r²SCAN single point with band energies, 4 runs (cell with vacuum): from 54 s (48 atoms, 12 k-points, bands at 29 k-points) to 6.2 min (80 atoms, 63 k-points, bands at 20 k-points) on 16 vCPUs (AMD EPYC), summing to 14 min.", "r²SCAN single point with band energies, 2 runs (16 atoms, bands at 1 k-point): 11 s (36 k-points) and 14 s (48 k-points) on 4 vCPUs (AMD EPYC).", "HSE06 single point with band energies (16 atoms, 48 k-points, bands at 2 k-points): 28 s on 16 vCPUs (AMD EPYC).", "HSE06 single point, 2 runs (cell with vacuum): 46 s (32 atoms, 6 k-points) and 2.6 min (48 atoms, 9 k-points) on 16 vCPUs (AMD EPYC).", "Together these used 30 vCPU-hours.", "These runs were for 7 cuts of its faces together."]}}